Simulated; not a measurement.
{"formula": "La2Mg4IrPd", "space_group": "Amm2", "property": "surface energy and work function", "of": {"face": "(1 0 0)", "terminations": ["Mg, with LaIr at 1.60 Å beneath it as cut", "Mg, with LaPd at 1.67 Å beneath it as cut"]}, "method": {"name": "r²SCAN on a slab", "program": "dft", "known_error": "In our r²SCAN tests, work functions were 0.2 eV too low on average and up to 0.7 (37 faces of 16 crystals), and five elements' mean surface energies within 21% of measurement; compounds' are untested."}, "notes": ["The surface stress is rough: in our test on one face of a metal, it went from 0.8 to 1.9 N/m with the mesh and the thickness.", "The cut breaks 18.0 La–Mg (3.44 to 3.50 Å), 13.5 Mg–Mg (3.03 to 3.40 Å), 4.5 Mg–Ir (2.81 Å) and 4.5 Mg–Pd (2.88 Å) bonds per nm², for the two new faces together.", "The slab's two sides differ, so its energy and stress are their means, and any pair of numbers is in the order of the terminations.", "The slab is bare and stoichiometric. A learned potential (PET-OMat) chose its cut and starting positions, from which r²SCAN relaxed it, with its middle held. A reconstruction may have been missed, and no other thickness was tried.", "The values leave out spin–orbit coupling."], "values": {"mean_surface_energy_J_per_m2": 0.93, "work_function_eV": [3.27, 3.28], "mean_tensile_surface_stress_averaged_over_directions_N_per_m": 1.1, "outer_atoms_move_out_from_slab_middle_A": [{"Mg": -0.06}, {"Mg": -0.09}]}, "structure": {"cell": {"a": 8.404, "b": 4.247, "c": 10.45}, "sites": [["La", "2a", 0, 0, 0], ["La", "2b", 0.5, 0, 0.1242], ["Mg", "4c", 0.1908, 0, 0.7204], ["Mg", "4c", 0.3012, 0, 0.4076], ["Ir", "2a", 0, 0, 0.2901], ["Pd", "2b", 0.5, 0, 0.8401]], "relaxed_in": "r²SCAN", "starting_structure": "a calculated one from the Open Quantum Materials Database", "slab": {"atoms": 16, "thickness_A": 16.8, "surface_cell": {"a": 4.25, "b": 5.64, "gamma": 67.9}}}, "ground_state": {"method": "r²SCAN", "program": "dft", "energy_above_hull_meV_per_atom": 1, "magnetic_order": "none"}, "notes_on_the_results": {"notes": ["Another cut of this face gives 0.99 J/m², as the mean of its two sides."]}, "run_times": {"this_property": ["The learned potential PET-OMat, first guess at the structure, which DFT may not use (8 atoms): 8 s on 4 vCPUs (Intel Xeon).", "The learned potential PET-OMat, screening and relaxations of candidate slabs, 3 runs (at most 112 atoms): from 33 s (1 face) to 3.1 min (13 faces) on 16 vCPUs (AMD EPYC), summing to 4.4 min.", "r²SCAN relaxation in a fixed cell, 5 runs (cell with vacuum): from 37 s (16 atoms, 81 k-points, 4 steps) to 2.9 min (48 atoms, 27 k-points, 6 steps) on 16 vCPUs, summing to 7.7 min.", "r²SCAN single point, 10 runs: from 25 s (8 atoms, 1,183 k-points) to 3.0 min (32 atoms, 78 k-points, cell with vacuum) on 16 vCPUs (Intel Xeon), summing to 14 min.", "Together these used 7.1 vCPU-hours.", "These runs were for 5 cuts of its faces together."]}}